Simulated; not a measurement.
{"formula": "LaY4Te6", "space_group": "Cmcm", "property": "orbital make-up of the electronic states", "method": {"name": "r²SCAN+rVV10, with Löwdin's projections of the states", "program": "our DFT code", "known_error": "In our tests on 61 crystals, our DFT code and VASP agreed within 0.05 eV on a centre and 1 point on a share nine times in ten, but another choice of orbitals often changes a share by 10 to 60% of itself, and typically moves a centre by 0.1 eV, or by 0.3 for an early metal's d and 0.7 for a metal's p."}, "notes": ["Our DFT code projects the states on free atoms' orbitals, made orthogonal by Löwdin's method, and our own script averages over energy, so counts and shares are approximate.", "A shell's centre is the mean energy of the middle 80% of its filled states, over all its element's atoms, and its marks are the means around their 10% and 90% points. Its count includes its share of the bonds, so a formally empty shell has one too.", "Energies are from the Fermi level, and states are counted down to −12 eV, or −17 for La 5d, Y 4d, Te 5s and Te 5p. A shell may have gaps between its marks, so its centre is a mean and needn't be a level. Weight in a distant band can pull a mark far out, and the centre too.", "Densities of states are of both spins, and are converged to about 5%, except beside narrow peaks and in dips. Those at the Fermi level are averaged over about 0.1 eV, so beside a steep edge they take in its tail.", "The rest of the states lies in shells that aren't named, such as most elements' outer s, or in no orbital, as between the atoms. Most metals' empty p shells aren't projected on, so their neighbours' counts and shares take in part of that weight.", "The d shells of La and Y are wide enough to take in part of the neighbours' states, so their weight in the filled states and at the Fermi level can be too high.", "The f shell of La is empty in the free atom, so its count is mixed in from other states, and its weight in the filled states and at the Fermi level depends much on the projection.", "These states are calculated without spin–orbit coupling, which would split Te 5p."], "values": {"filled_shells": {"La 5d": {"electrons_per_atom": 1.9, "centre_eV": null, "lower_mark_eV": null, "upper_mark_eV": -1.5}, "La 4f": {"electrons_per_atom": 0.2, "centre_eV": -2.43, "lower_mark_eV": -4.1, "upper_mark_eV": -0.2}, "Y 4d": {"electrons_per_atom": 2.2, "centre_eV": null, "lower_mark_eV": null, "upper_mark_eV": -0.3}, "Te 5s": {"electrons_per_atom": 1.7, "centre_eV": -12.35, "lower_mark_eV": -13.0, "upper_mark_eV": -11.5}, "Te 5p": {"electrons_per_atom": 4.5, "centre_eV": -4.0, "lower_mark_eV": -5.4, "upper_mark_eV": -2.6}}, "states_at_the_fermi_level_per_eV_per_atom": 0.38, "mean_states_per_eV_per_atom_in_ranges_from_the_fermi_level": {"−1.5 to 0 eV": 0.18, "−0.3 to 0 eV": 0.34, "0 to 0.3 eV": 0.43, "0 to 1.5 eV": 1.57}, "shares_at_the_fermi_level_percent": {"Y 4d": 74, "Te 5p": 9, "La 5d": 7, "La 4f": 3, "Te 5s": 1, "the rest": 7}, "states_at_the_fermi_level_per_eV_per_atom_of_its_element": {"La 5d": 0.29, "La 4f": 0.13, "Y 4d": 0.77, "Te 5s": 0.004, "Te 5p": 0.06}}, "structure": {"cell": {"a": 4.329, "b": 14.229, "c": 22.215}, "sites": [["La", "4c", 0, 0.1562, 0.25], ["Y", "8f", 0, 0.0899, 0.6245], ["Y", "8f", 0, 0.3564, 0.5364], ["Te", "4a", 0, 0, 0], ["Te", "4c", 0, 0.8231, 0.25], ["Te", "8f", 0, 0.2669, 0.092], ["Te", "8f", 0, 0.4497, 0.6629]], "relaxed_in": "r²SCAN+rVV10", "starting_structure": "a calculated one from the Alexandria database"}, "ground_state": {"method": "r²SCAN+rVV10", "program": "our DFT code", "energy_above_hull_meV_per_atom": 21, "magnetic_order": "none"}, "notes_on_the_results": {"notes": ["Part of La 5d lies far down, among the s bands, which pull its lower mark down to −10.0 eV, and can pull its centre too, which comes out at −4.08 eV, so neither is given as a value.", "Part of Y 4d lies far down, among the s bands, which pull its lower mark down to −9.3 eV, and can pull its centre too, which comes out at −3.45 eV, so neither is given as a value.", "Within 1.5 eV of the Fermi level the density of states, per eV and atom and averaged over about 0.1 eV, is highest (4.44) at +1.15 eV. It stays above half of that from +0.98 to +1.38 eV. Unaveraged, it is under 0.002, as in a gap or a very light band, from about −1.78 to −1.43 eV."]}, "run_times": {"this_property": ["Our DFT code, r²SCAN+rVV10 single point with density of states (22 atoms, 243 k-points, 768-point k-mesh for the density of states): 2.7 min on 16 vCPUs (AMD EPYC)."]}}